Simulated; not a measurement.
{"formula": "Ba7Ca2", "space_group": "P-31m", "property": "Bader charges", "method": {"name": "r²SCAN, with Bader's analysis of the density", "program": "our DFT code", "known_error": "In our tests on over 100 crystals, our DFT code's and VASP's mean charges of an element differed by 0.01 e in the median, and by about 0.3 e at most, in perchlorates, where our DFT code's match a calculation with all the electrons."}, "notes": ["Sites are numbered by element in the order of the structure's list, and are given only where an element's atoms differ by 0.05 e or more.", "A Bader charge is not an oxidation state: in a salt it's usually smaller, and in an alloy it also counts how the atoms share the space.", "Our own script averages the atoms' charges, and gives any maximum of the density on a bond between two like atoms of a non-metal or metalloid to those atoms."], "caution": "Some of these results are doubtful; see the notes after them.", "structure": {"cell": {"a": 7.749, "c": 10.849}, "sites": [["Ba", "1a", 0, 0, 0], ["Ba", "6k", 0.3375, 0, 0.3207], ["Ca", "2c", "1/3", "2/3", 0]], "relaxed_in": "r²SCAN", "starting_structure": "a calculated one from the Alexandria database"}, "values": {"mean_charges_e": null}, "ground_state": {"method": "r²SCAN", "program": "our DFT code", "energy_above_hull_meV_per_atom": 5, "magnetic_order": "ferrimagnetic", "kind_of_order_is_decided_in_this_method": false}, "notes_on_the_results": {"notes": ["A run for this analysis departs from the ground state's: a moment differs by 0.74 μB. So one of the two isn't converged, or they are in different states. For that reason its figures, which follow, don't count as the crystal's values.", "Bader charges, in e, as each element's mean: Ba +0.21 and Ca −0.74.", "Where an element's atoms differ, their charges by site are: Ba1 +0.14 and Ba2 +0.22.", "The atoms' regions have mean volumes, in Å³, of: Ba 60.1 and Ca 71.7.", "The remaining notes are on the crystal's structure and ground state.", "The magnetic order is undecided, since a rougher run with opposed spins, which are slight within the atomic spheres, ended near or below parallel spins and wasn't followed up. DFT often gives a metal weak moments that the real one lacks, so this one's may not be real.", "In its magnetic order, a distortion shifts atoms by up to 0.03 Å, which is averaged out in the structure that is given."]}, "run_times": {"this_property": ["Our DFT code, r²SCAN single point with Bader charges (9 atoms, 192 k-points, spin-polarised): 7.8 min on 16 vCPUs (AMD EPYC)."]}}